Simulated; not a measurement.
{"formula": "Rb3KNp2Te6", "space_group": "C2/m", "property": "effective masses", "method": {"name": "r²SCAN+rVV10 without spin–orbit coupling or phonons, as the bare bands' conductivity masses, averaged over each edge's carriers at 300 K", "program": "The DFT code and BoltzTraP2 26.3.1", "known_error": "We have no test on magnets or on bands as narrow as its electrons', whose masses depend strongly on the functional, and whose real carriers often hop as small polarons."}, "notes": ["A carrier's mass is the harmonic mean over directions.", "The distance to the next band is the least at one k-point, among the states within 0.1 eV of the edge.", "The masses are averaged over magnetic domains.", "The moments are held in their order, which a real crystal may have lost at 300 K. Another order, even of nearly the same energy, can halve or double a heavy mass.", "Values are capped at 50 mₑ. A heavier mass is only rough, and the interpolation's noise can make it far too light.", "In reality an actinide's 5f bands are much changed by spin–orbit coupling and by correlation, which are left out, so the figures for any edge that is made of them are only a rough guide.", "The remaining notes are on the crystal's structure and ground state.", "A partly filled 5f shell has several states in r²SCAN, and a calculation can end in one that is up to 0.1 eV per atom above the lowest, with another gap and another ranking of the magnetic orders.", "The ground state's moments on neptunium are the spins alone, without the orbital moments that spin–orbit coupling brings. The real moments on neptunium, and their order, may be quite different, or they may vanish.", "With moments on an open 5f shell, the gap in r²SCAN+rVV10 was typically one to two thirds of HSE06's in our tests, both without spin–orbit coupling, which may narrow them.", "With spin–orbit coupling a gap in r²SCAN+rVV10 is usually too narrow, so it needn't be nearer the real one than the gap without.", "r²SCAN+rVV10 can choose the wrong magnetic order, or give one to a crystal that really has none."], "caution": "Some of these results are doubtful; see the notes after them.", "structure": {"cell": {"a": 21.335, "b": 4.616, "c": 10.088, "beta": 106.91}, "sites": [["Rb", "2a", 0, 0, 0], ["Rb", "4i", 0.3461, 0, 0.6654], ["K", "2c", 0, 0, 0.5], ["Np", "4i", 0.3314, 0, 0.1668], ["Te", "4i", 0.1731, 0, 0.633], ["Te", "4i", 0.1785, 0, 0.0531], ["Te", "4i", 0.4741, 0, 0.2403]], "relaxed_in": "r²SCAN+rVV10", "starting_structure": "a calculated one from the Alexandria database"}, "values": {"electron_mass_mₑ": "over 50", "electron_masses_by_direction_mₑ": {"at 7° from the normal to the bc plane": 40, "along b": "over 50", "at 7° from c": "over 50"}, "electron_density_of_states_mass_mₑ": 11, "effective_density_of_conduction_states_at_300_K_per_cm3": 9.6e+20, "distance_to_the_next_conduction_band_of_its_spin_eV": 0.09, "hole_mass_mₑ": 1.4, "hole_masses_by_direction_mₑ": {"along b": 0.55, "along c": 3.9, "normal to the bc plane": "over 50"}, "hole_density_of_states_mass_mₑ": 2.7, "effective_density_of_valence_states_at_300_K_per_cm3": 1.1e+20, "distance_to_the_next_valence_band_of_its_spin_eV": 0.03}, "ground_state": {"method": "r²SCAN+rVV10", "program": "dft", "energy_above_hull_meV_per_atom": 58, "magnetic_order": "antiferromagnetic"}, "notes_on_the_results": {"notes": ["Electrons: 40.2 mₑ at 7° from the normal to the bc plane, 61 along b and 150 at 7° from c, with a harmonic mean of 63. Their density-of-states mass, with all bands and valleys, is 11.3 mₑ. At the edge's own wavevector, the next band of its spin lies 0.18 eV higher. Among the states within 0.1 eV of the edge, that vertical distance falls to about 0.09 eV.", "Holes: 0.55 mₑ along b, 3.86 along c and 140 normal to the bc plane, with a harmonic mean of 1.43. Their density-of-states mass, with all bands and valleys, is 2.66 mₑ. At the edge's own wavevector, the next band of its spin lies 0.16 eV lower. Among the states within 0.1 eV of the edge, that vertical distance falls to about 0.03 eV.", "The gap of these bands, 0.52 eV, is well under HSE06's, 1.03, so their edges may be other states than the real ones, or have other shapes.", "The magnetic cell is twice as large as the crystal's primitive cell. That folds the bands, so the next band can be the same one, brought from another wavevector.", "The remaining notes are on the crystal's structure and ground state.", "Against the structure on which the magnetic orders were first compared, the lowest one's relaxation strains the crystal by up to 1.4%.", "The ground state's band edges weren't searched for again with spin–orbit coupling, so its gap with that may be too wide."]}, "run_times": {"this_property": ["r²SCAN+rVV10 single point with band energies, 5 runs (24 atoms, 96 k-points, spin-polarised): from 15 min (bands at 217 k-points) to 26 min (bands at 320 k-points) on 16 vCPUs (Intel Xeon), summing to 99 min.", "BoltzTraP2, band interpolation and Boltzmann transport (24 atoms, 24 bands, 483 irreducible k-points): 8 s on 4 vCPUs (AMD EPYC).", "Together these used 26 vCPU-hours."]}}